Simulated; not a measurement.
{"formula": "ZrCoH3", "space_group": "Cmcm", "property": "orbital make-up of the electronic states", "method": {"name": "r²SCAN, with Löwdin's projections of the states", "program": "our DFT code", "known_error": "In our tests on 61 crystals, our DFT code and VASP agreed within 0.05 eV on a centre and 1 point on a share nine times in ten, but another choice of orbitals often changes a share by 10 to 60% of itself, and typically moves a centre by 0.1 eV, or by 0.3 for an early metal's d and 0.7 for a metal's p."}, "notes": ["Our DFT code projects the states on free atoms' orbitals, made orthogonal by Löwdin's method, and our own script averages over energy, so counts and shares are approximate.", "A shell's centre is the mean energy of the middle 80% of its filled states, over all its element's atoms, and its marks are the means around their 10% and 90% points. Its count includes its share of the bonds, so a formally empty shell has one too.", "Energies are from the Fermi level, and states are counted down to −12 eV, or −17 for Zr 4d. A shell may have gaps between its marks, so its centre is a mean and needn't be a level. Weight in a distant band can pull a mark far out, and the centre too.", "Densities of states are of both spins, and are converged to about 5%, except beside narrow peaks and in dips. Those at the Fermi level are averaged over about 0.1 eV, so beside a steep edge they take in its tail.", "The rest of the states lies in shells that aren't named, such as most elements' outer s, or in no orbital, as between the atoms. Most metals' empty p shells aren't projected on, so their neighbours' counts and shares take in part of that weight.", "The remaining notes are on the crystal's structure and ground state.", "r²SCAN can give a metal moments that are too large, or that the real one lacks, and can choose the wrong order."], "caution": "The crystal's structure or ground state is in some doubt; see the notes after the results.", "values": {"filled_shells": {"Zr 4d": {"electrons_per_atom": 3.1, "centre_eV": -3.99, "lower_mark_eV": -7.7, "upper_mark_eV": -0.9}, "Co 3d": {"electrons_per_atom": 7.8, "centre_eV": -2.69, "lower_mark_eV": -5.0, "upper_mark_eV": -1.4}, "H 1s": {"electrons_per_atom": 1.2, "centre_eV": -7.01, "lower_mark_eV": -9.2, "upper_mark_eV": -3.6}}, "states_at_the_fermi_level_per_eV_per_atom": 0.2, "mean_states_per_eV_per_atom_in_ranges_from_the_fermi_level": {"−1.5 to 0 eV": 0.2, "−0.3 to 0 eV": 0.13, "0 to 0.3 eV": 0.34, "0 to 1.5 eV": 0.41}, "shares_at_the_fermi_level_percent": {"Zr 4d": 49, "Co 3d": 43, "H 1s": 2, "the rest": 6}, "states_at_the_fermi_level_per_eV_per_atom_of_its_element": {"Zr 4d": 0.5, "Co 3d": 0.44, "H 1s": 0.008}}, "structure": {"cell": {"a": 3.496, "b": 10.507, "c": 4.348}, "sites": [["Zr", "4c", 0, 0.1319, 0.25], ["Co", "4c", 0, 0.4252, 0.25], ["H", "4c", 0, 0.9249, 0.25], ["H", "8f", 0, 0.3113, 0.5019]], "relaxed_in": "r²SCAN", "starting_structure": "a calculated one from the Materials Project"}, "ground_state": {"method": "r²SCAN", "program": "our DFT code", "energy_above_hull_meV_per_atom": 0, "magnetic_order": "antiferromagnetic"}, "notes_on_the_results": {"notes": ["Within 1.5 eV of the Fermi level the density of states, per eV and atom and averaged over about 0.1 eV, is highest (0.50) at −1.30 eV. Within 1.5 eV of the Fermi level it is lowest (0.11) at −0.20 eV.", "The remaining notes are on the crystal's structure and ground state.", "In its magnetic order, a distortion strains the crystal by up to 0.4% and shifts atoms by up to 0.01 Å, which is averaged out in the structure that is given."]}, "run_times": {"this_property": ["Our DFT code, r²SCAN single point with density of states (20 atoms, 7×7×7 k-mesh, 13×13×13 k-mesh for the density of states, spin-polarised): 2.8 min on 16 vCPUs (AMD EPYC)."]}}